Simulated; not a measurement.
{"formula": "ZrInSn2", "space_group": "P4/mmm", "property": "electric field gradients and quadrupole couplings", "method": {"name": "r²SCAN", "program": "dft", "known_error": "In our tests on 74 crystals, 83 quadrupole couplings of various elements lay typically 10% from the measured ones, and within 25% four times in five, though small ones can be far off."}, "notes": ["The gradients are for atoms at rest. Vzz is the tensor's principal value of largest size. A coupling is the size of eQVzz/h, for the isotope's tabulated quadrupole moment Q (Stone, IAEA, INDC(NDS)-0833, 2021).", "Spin–orbit coupling is left out, which can move the gradients at and beside In and Sn. In our tests it moved some heavy elements' by next to nothing, and Bi's in Bi₂Se₃ by over half.", "The remaining notes are on the crystal's structure and ground state.", "r²SCAN puts grey tin, the reference for Sn, about 0.1 eV per atom too far below white tin, the metal (against the real difference in Mehl et al., arXiv:2010.07168). So a metal's formation energy can be about 0.1 eV too high for each Sn atom, as our fit to measured intermetallics also finds, with a wide scatter. That changes its energy above the hull only where elemental Sn is a competing phase."], "caution": "Some of these results are doubtful; see the notes after them.", "structure": {"cell": {"a": 3.916, "c": 6.188}, "sites": [["Zr", "1a", 0, 0, 0], ["In", "1b", 0, 0, 0.5], ["Sn", "2h", 0.5, 0.5, 0.2398]], "relaxed_in": "r²SCAN", "starting_structure": "a calculated one from the Alexandria database"}, "values": {"sites": {"Zr": {"Vzz_1e21_V_per_m2": 1.15, "asymmetry": 0.0, "isotope": "91Zr", "quadrupole_coupling_size_MHz": 4.9, "highest_NQR_line_MHz": 1.47}, "In": {"Vzz_1e21_V_per_m2": -20.5, "asymmetry": 0.0, "Vzz_axis": "along c (towards a neighbouring Zr)", "isotope": "115In", "quadrupole_coupling_size_MHz": 383, "highest_NQR_line_MHz": 63.8}, "Sn": {"Vzz_1e21_V_per_m2": 10.2, "asymmetry": 0.0}}}, "ground_state": {"method": "r²SCAN", "program": "dft", "energy_above_hull_meV_per_atom": 103, "magnetic_order": "none"}, "notes_on_the_results": {"notes": ["By Löwdin's projections, In's p orbital along the axis of Vzz holds 0.78 electrons, and the two across it 0.51 each on average. These counts move charge from anions to cations, so they compare only between sites with like neighbours, and to about 0.03 electron. In our tests such counts followed large changes of a gradient, but not always those of about 10%.", "At Zr and Sn, a coarser mesh of k-points may change the gradient by up to a quarter, or by 0.04 × 10²¹ V/m² where it is small."]}, "run_times": {"this_property": ["r²SCAN single point with electric field gradients (4 atoms, 10,400 k-points): 18 s on 16 vCPUs (Intel Xeon).", "r²SCAN single point with electric field gradients (4 atoms, 4,050 k-points): 12 s on 4 vCPUs (AMD EPYC).", "r²SCAN single point (4 atoms, 2,268 k-points): 11 s on 4 vCPUs (AMD EPYC).", "Together these used 6.3 vCPU-minutes."]}}